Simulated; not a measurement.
{"material": "amorphous Al₀.₈Er₀.₂O₁.₅ on 4H-SiC", "family": "amorphous insulators on GaN and silicon carbide", "design": {"channel": "4H-SiC", "host": "Al", "guest": "Er", "share": 0.2, "nitrogen": 0}, "what": "one cell of amorphous Al₀.₈Er₀.₂O₁.₅", "formula": "Al37Er9O69", "method": "Quenched from the melt with the learned potential PET-MAD, which also gave the vibrations, and relaxed with its cell in r²SCAN (our DFT code). The gap with vibrations is from one snapshot, so its difference from the gap at rest is noisy. A gap is at Γ. It passes over one filled level for every 20 anions, and up to as many empty ones that are spread over fewer than ten atoms. Our DFT code is version 0.2.0, and VASP is version 6.6.1, in our patched build r10. PET-MAD gives forces in two ways, as the gradient of its energy and by a quicker direct prediction, which needn't agree with it. This cell was quenched with the gradient, and the glasses in the method's own check against measurements with the direct forces. The optical permittivity is from r²SCAN in VASP.", "check_against_measurements": {"summary": "Barriers for holes were compared with 18 photoemission values from three groups, mostly of simple oxides on GaN. A change of insulator within one group's values was 0.63 eV off, against 1.03 eV for predicting no change, but among the metal oxides alone it was hardly better than predicting no change. Barriers for electrons failed the same check (1.6 eV off, no better than no change), and oxynitrides, the interface's own dipole and the other properties are unchecked.", "properties": {"barrier for holes": {"bar": "missed, with an error in a change of 0.63 eV, where 0.5 was allowed and predicting no change gives 1.03", "least_change_taken_as_resolved": "0.65 eV"}}, "failed": {"barrier for electrons": "an error in a change of 1.63 eV, against a bar of 0.50 and 1.60 for predicting no change"}}, "known_limit": "Against 12 measured cases on GaN and SiC, ten of this method's conduction edges were within about 0.8 eV, as often high as low. MgO's was about 3 eV too low, and that of an oxide of Al and Ti 1.5 eV too high. So a change in the barrier for electrons between insulators was no better than predicting none. Where our DFT code holds a lanthanide's 4f shell in the core, it uses pslibrary's PAW files with an added f projector. That projector was set by agreement with VASP, so a repeat in VASP isn't wholly independent.", "caveats": ["The learned potential treated Er as Y. DFT has Er with its 4f shell in the core, so the edges leave out any 4f levels.", "By our own rule, a cell is partly crystallised if its cations' strongest Bragg peak is over half a perfect crystal's. Glassy ones have 0.15 to 0.4 of it, and some lie between.", "The hybrid's gaps of these glasses can miss those of real films by about 2 eV either way. Silica's is 9.9 eV against a measured 8.9 (Afanas'ev and Stesmans, 2000), and MgO's barriers on GaN are 2.3 eV for holes and 0.1 for electrons, against a measured 1.2 and 2.8 (Supardan and colleagues, 2019)."], "quench_ps": 14.1, "partly_crystallised": false, "density_g_cm3": 4.287, "optical_permittivity_zz": 2.877, "gap_ev": {"r2scan": 4.499, "hse06": 5.565, "dielectric_dependent_pbe0": 7.268, "dielectric_dependent_pbe0_with_vibrations": 7.022}, "cations": {"Al": {"anions_around": 4.432, "median_bond_angstrom": 1.797}, "Er": {"anions_around": 6.667, "median_bond_angstrom": 2.262}}, "largest_force_left_ev_angstrom": 0.029, "structure_from_learned_potential": {"lattice_angstrom": [[11.262, 0.0, 0.0], [0.0, 11.262, 0.0], [0.0, 0.0, 11.262]], "sites_fractional": [["Al", 0.7865, 0.0749, 0.7865], ["O", 0.0166, 0.2417, 0.8728], ["O", 0.7109, 0.8917, 0.536], ["O", 0.3723, 0.2361, 0.5904], ["O", 0.5074, 0.0345, 0.4927], ["O", 0.421, 0.6761, 0.4111], ["Al", 0.661, 0.4614, 0.221], ["Al", 0.7239, 0.7191, 0.1124], ["O", 0.9941, 0.7037, 0.9238], ["Al", 0.8874, 0.3311, 0.9077], ["O", 0.4406, 0.9467, 0.9942], ["O", 0.4432, 0.5021, 0.6367], ["Al", 0.3185, 0.261, 0.4473], ["Er", 0.0607, 0.0432, 0.8276], ["Er", 0.898, 0.0562, 0.3476], ["O", 0.8261, 0.7069, 0.4423], ["O", 0.8062, 0.2525, 0.758], ["Er", 0.3355, 0.5077, 0.8124], ["O", 0.6023, 0.2842, 0.4935], ["O", 0.7189, 0.0984, 0.14], ["Al", 0.1257, 0.8932, 0.3646], ["Al", 0.0196, 0.7601, 0.0808], ["O", 0.7984, 0.4756, 0.4506], ["O", 0.3517, 0.1618, 0.3293], ["Al", 0.2935, 0.1829, 0.7165], ["Al", 0.4013, 0.7947, 0.782], ["O", 0.5553, 0.3094, 0.7319], ["O", 0.4122, 0.2035, 0.0423], ["O", 0.6187, 0.7988, 0.3102], ["O", 0.7572, 0.5728, 0.1838], ["O", 0.484, 0.9885, 0.2412], ["O", 0.9654, 0.4697, 0.8984], ["O", 0.9628, 0.0398, 0.1458], ["O", 0.2815, 0.5606, 0.2779], ["Al", 0.6422, 0.9678, 0.2306], ["Al", 0.4639, 0.6401, 0.5596], ["O", 0.2127, 0.1369, 0.921], ["O", 0.4009, 0.391, 0.439], ["O", 0.7247, 0.4922, 0.6815], ["Al", 0.0241, 0.3529, 0.4345], ["Al", 0.8563, 0.0951, 0.0526], ["O", 0.1897, 0.6313, 0.8531], ["Al", 0.7697, 0.5862, 0.5639], ["O", 0.0967, 0.8885, 0.9928], ["O", 0.3705, 0.7395, 0.6382], ["O", 0.998, 0.9262, 0.458], ["Al", 0.7433, 0.332, 0.4372], ["Al", 0.4633, 0.3529, 0.0601], ["O", 0.115, 0.0401, 0.2972], ["O", 0.3715, 0.3646, 0.1895], ["Al", 0.3572, 0.079, 0.9513], ["Al", 0.2819, 0.7051, 0.3401], ["Al", 0.6421, 0.1181, 0.4906], ["Al", 0.3876, 0.9157, 0.1394], ["O", 0.801, 0.1925, 0.497], ["Al", 0.5043, 0.6975, 0.2661], ["O", 0.8479, 0.2558, 0.0464], ["O", 0.6096, 0.3571, 0.1089], ["Al", 0.8946, 0.2168, 0.6267], ["Al", 0.685, 0.7716, 0.4454], ["Al", 0.555, 0.1568, 0.7684], ["O", 0.6494, 0.1012, 0.8782], ["Al", 0.1113, 0.9773, 0.1365], ["O", 0.2726, 0.028, 0.1254], ["O", 0.9141, 0.0701, 0.6807], ["O", 0.6202, 0.6619, 0.5394], ["O", 0.4648, 0.4745, 0.9641], ["O", 0.7342, 0.3308, 0.28], ["O", 0.5203, 0.8895, 0.7548], ["O", 0.1831, 0.426, 0.9814], ["O", 0.257, 0.3234, 0.7815], ["O", 0.0336, 0.4696, 0.3321], ["O", 0.1713, 0.2866, 0.4148], ["O", 0.7503, 0.9148, 0.7617], ["O", 0.5528, 0.6758, 0.1168], ["O", 0.9701, 0.2339, 0.3386], ["Al", 0.5421, 0.617, 0.9739], ["O", 0.9847, 0.3289, 0.5786], ["Er", 0.8962, 0.853, 0.6153], ["Al", 0.3201, 0.1903, 0.1737], ["Er", 0.162, 0.4484, 0.1812], ["O", 0.1635, 0.7504, 0.4278], ["O", 0.7028, 0.0422, 0.3566], ["Er", 0.6297, 0.9084, 0.926], ["Er", 0.9107, 0.6147, 0.2975], ["O", 0.1937, 0.0719, 0.6749], ["O", 0.7472, 0.418, 0.9021], ["O", 0.0582, 0.8553, 0.7296], ["O", 0.8788, 0.7521, 0.148], ["O", 0.279, 0.9404, 0.4244], ["O", 0.1725, 0.2453, 0.1692], ["O", 0.8599, 0.6719, 0.6654], ["O", 0.265, 0.8601, 0.8127], ["Al", 0.6957, 0.3709, 0.7657], ["Al", 0.161, 0.2893, 0.9032], ["O", 0.0992, 0.8358, 0.2123], ["O", 0.5407, 0.5308, 0.2878], ["Er", 0.2218, 0.8846, 0.6104], ["O", 0.4104, 0.1181, 0.8043], ["Al", 0.4063, 0.0183, 0.3806], ["O", 0.0757, 0.6062, 0.1062], ["Al", 0.0824, 0.5588, 0.9488], ["Al", 0.7227, 0.2543, 0.1415], ["Al", 0.6294, 0.9333, 0.6575], ["Al", 0.1142, 0.1915, 0.3005], ["O", 0.6899, 0.6863, 0.9502], ["O", 0.648, 0.0922, 0.6548], ["O", 0.4499, 0.677, 0.8669], ["O", 0.6824, 0.8763, 0.1076], ["Al", 0.402, 0.467, 0.3082], ["Er", 0.8299, 0.5978, 0.8392], ["O", 0.3647, 0.7818, 0.2207], ["Al", 0.1268, 0.7831, 0.8571], ["Al", 0.4854, 0.3558, 0.583], ["O", 0.875, 0.0389, 0.9131]]}, "structure_after_r2scan": {"lattice_angstrom": [[11.311, 0.069, 0.227], [0.069, 10.955, -0.164], [0.227, -0.164, 11.283]], "sites_fractional": [["Al", 0.792, 0.0718, 0.7924], ["O", 0.0157, 0.2381, 0.8703], ["O", 0.7204, 0.8884, 0.5332], ["O", 0.3677, 0.2374, 0.5872], ["O", 0.5032, 0.0319, 0.4869], ["O", 0.4231, 0.6877, 0.4175], ["Al", 0.659, 0.4666, 0.2163], ["Al", 0.722, 0.7174, 0.1078], ["O", 0.9937, 0.7054, 0.9206], ["Al", 0.884, 0.3317, 0.9041], ["O", 0.4396, 0.9388, 0.9892], ["O", 0.446, 0.5023, 0.639], ["Al", 0.3035, 0.2718, 0.4521], ["Er", 0.0646, 0.0406, 0.8256], ["Er", 0.8963, 0.0589, 0.3465], ["O", 0.8271, 0.6898, 0.433], ["O", 0.8047, 0.2479, 0.7608], ["Er", 0.3415, 0.5046, 0.814], ["O", 0.6062, 0.2806, 0.4914], ["O", 0.7187, 0.0951, 0.1368], ["Al", 0.1209, 0.9, 0.3694], ["Al", 0.0154, 0.7689, 0.0753], ["O", 0.8307, 0.4493, 0.4624], ["O", 0.3429, 0.1677, 0.3317], ["Al", 0.2965, 0.18, 0.7153], ["Al", 0.402, 0.7974, 0.7905], ["O", 0.5548, 0.3085, 0.7315], ["O", 0.4083, 0.1984, 0.0412], ["O", 0.6247, 0.7964, 0.308], ["O", 0.7635, 0.5731, 0.1815], ["O", 0.4835, 0.9942, 0.2375], ["O", 0.9641, 0.4704, 0.8935], ["O", 0.964, 0.0474, 0.1484], ["O", 0.2817, 0.5677, 0.2864], ["Al", 0.641, 0.9689, 0.2286], ["Al", 0.4685, 0.6403, 0.56], ["O", 0.2079, 0.1329, 0.925], ["O", 0.3994, 0.3944, 0.4412], ["O", 0.7276, 0.4942, 0.6809], ["Al", 0.9947, 0.3781, 0.4416], ["Al", 0.86, 0.0934, 0.053], ["O", 0.1934, 0.6277, 0.855], ["Al", 0.7811, 0.5803, 0.5592], ["O", 0.0969, 0.8907, 0.9959], ["O", 0.373, 0.7413, 0.6449], ["O", 0.9846, 0.9289, 0.4533], ["Al", 0.7496, 0.3181, 0.4315], ["Al", 0.4631, 0.3491, 0.0576], ["O", 0.1094, 0.0506, 0.3037], ["O", 0.3702, 0.3677, 0.1891], ["Al", 0.3514, 0.0722, 0.9494], ["Al", 0.286, 0.7171, 0.3505], ["Al", 0.6397, 0.1076, 0.492], ["Al", 0.3905, 0.9156, 0.1383], ["O", 0.8026, 0.1803, 0.5016], ["Al", 0.5066, 0.6983, 0.2676], ["O", 0.8435, 0.2571, 0.0417], ["O", 0.6067, 0.3574, 0.1074], ["Al", 0.8978, 0.2109, 0.6266], ["Al", 0.6905, 0.7659, 0.4404], ["Al", 0.5551, 0.1532, 0.7707], ["O", 0.649, 0.0995, 0.8782], ["Al", 0.1118, 0.9823, 0.1422], ["O", 0.2715, 0.0266, 0.1275], ["O", 0.9199, 0.0632, 0.6835], ["O", 0.625, 0.6556, 0.5351], ["O", 0.4658, 0.4669, 0.9577], ["O", 0.728, 0.3339, 0.2779], ["O", 0.5287, 0.8804, 0.7582], ["O", 0.1761, 0.4258, 0.9877], ["O", 0.2575, 0.3226, 0.7864], ["O", 0.0313, 0.4816, 0.3256], ["O", 0.1601, 0.3064, 0.4186], ["O", 0.7575, 0.9081, 0.7615], ["O", 0.5579, 0.66, 0.1171], ["O", 0.9567, 0.2465, 0.3441], ["Al", 0.5454, 0.6114, 0.9694], ["O", 0.9879, 0.3257, 0.5864], ["Er", 0.9051, 0.8537, 0.6145], ["Al", 0.3153, 0.1936, 0.1769], ["Er", 0.1657, 0.4579, 0.1848], ["O", 0.1612, 0.7577, 0.4401], ["O", 0.7042, 0.0412, 0.3524], ["Er", 0.6305, 0.9049, 0.9246], ["Er", 0.9197, 0.6274, 0.2757], ["O", 0.1972, 0.0679, 0.6743], ["O", 0.7453, 0.4257, 0.8989], ["O", 0.0655, 0.8498, 0.725], ["O", 0.8722, 0.765, 0.1405], ["O", 0.2772, 0.94, 0.4199], ["O", 0.1689, 0.2529, 0.1749], ["O", 0.87, 0.6689, 0.6571], ["O", 0.2644, 0.8679, 0.8178], ["Al", 0.6935, 0.3724, 0.7647], ["Al", 0.157, 0.2879, 0.9056], ["O", 0.0929, 0.8381, 0.2172], ["O", 0.5402, 0.5323, 0.2955], ["Er", 0.23, 0.8782, 0.6094], ["O", 0.4093, 0.1138, 0.8029], ["Al", 0.4028, 0.0244, 0.3791], ["O", 0.0674, 0.6112, 0.1068], ["Al", 0.0796, 0.5571, 0.9491], ["Al", 0.7184, 0.2535, 0.1395], ["Al", 0.6403, 0.9225, 0.6618], ["Al", 0.1042, 0.2079, 0.3082], ["O", 0.6908, 0.6872, 0.9435], ["O", 0.6429, 0.0843, 0.6531], ["O", 0.4485, 0.6755, 0.8724], ["O", 0.6699, 0.8729, 0.1026], ["Al", 0.4003, 0.4691, 0.3112], ["Er", 0.8347, 0.5992, 0.8304], ["O", 0.3704, 0.7825, 0.2225], ["Al", 0.1293, 0.7815, 0.8551], ["Al", 0.4852, 0.352, 0.5789], ["O", 0.8784, 0.0306, 0.9138]]}, "run_times": ["r²SCAN and HSE06 on the channel's crystal in our DFT code (8 atoms): 8 s on 16 vCPUs (Intel Xeon).", "melt and quench of the insulator on the channel with PET-MAD, 10 runs (290 atoms): 1,156 to 3,574 s each on 16 vCPUs (AMD EPYC, Intel Xeon).", "r²SCAN relaxation of the stack in our DFT code, 10 runs (386 atoms): 184 to 381 s each on 16 vCPUs (AMD EPYC, Intel Xeon).", "melt, quench and vibrations of the glass with PET-MAD, on its energy's gradient, 6 runs (115 atoms): 2,101 to 4,535 s each on 4 vCPUs (AMD EPYC, Intel Xeon).", "r²SCAN relaxation of the glass in our DFT code, 6 runs (115 atoms): 203 to 601 s each on 16 vCPUs (AMD EPYC, Intel Xeon).", "levels of the glass in our DFT code, once with HSE06 and twice with dielectric-dependent PBE0, 6 runs (115 atoms): 159 to 315 s each on 16 vCPUs (AMD EPYC, Intel Xeon)."]}